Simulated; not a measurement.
{"formula": "Y6As5P", "space_group": "C2/m", "property": "optical response and colour of a metal", "method": {"name": "r²SCAN", "program": "dft", "known_error": "In our tests on 21 metals, its reflectance near 633 nm missed the measured one by 4 percentage points in the median, but by 19 to 28 in copper, TiN and AuAl₂, and in an earlier test by 38 in VN."}, "notes": ["The spectrum is that of independent particles, without local fields or spin–orbit coupling. The free electrons' damping isn't calculated, but taken as 0.1 eV. The transitions between bands are smeared by 0.1 eV, and their lifetimes, which would smooth peaks and dips, are left out.", "A reflectance is a flat surface's at normal incidence, and the colour is that of its mirror reflection in daylight. They and ε are means over polarisations. The film is free-standing and has that mean ε, and the sunlight is AM1.5G. The sphere is far smaller than the wavelength, and a value for a range is a mean over photon energy.", "The lowest plasmon is taken as the first energy at which ε₁ rises through zero with an ε₂ under 2, or under 5 if that zero is sharp. The strongest peak of energy loss can lie far higher. Over 8 eV ε₁ often grazes zero, so the plasmon can be many eV wide, and another zero could have counted. Its energy hasn't been tested against measurement."], "values": {"unscreened_plasma_energy_of_free_electrons_eV": 1.75, "polarisation_of_plasmon_and_onset": "none, as they are those of the mean ε", "lowest_plasmon_eV": 10.85, "interband_onset_eV": null, "reflectance_percent": {"450 nm": 35, "550 nm": 35, "633 nm": 37, "650 nm": 37}, "permittivity_at_633_nm": {"ε1": 8.3, "ε2": 10}, "interband_ε2": {"0.5 eV": 0.72, "0.75 eV": 0.28, "1 eV": 5.6, "1.25 eV": 10, "1.5 eV": 12, "2 eV": 10, "3 eV": 9.4, "5 eV": 9.2}, "colour_CIELAB": {"L*": 66, "a*": 1, "b*": 0, "C*": 2}, "sunlight_absorbed_by_an_opaque_piece_percent": 63, "daylight_through_a_10_nm_film_percent": 40, "width_of_hyperbolic_range_eV": 0.0, "absorption_of_a_small_sphere_in_water_um2_per_um3": {"400 to 700 nm": 12, "700 to 1350 nm": 3.8}, "mean_interband_ε2_from_800_to_2500_nm": 5.8}, "structure": {"cell": {"a": 7.107, "b": 12.309, "c": 7.103, "beta": 109.47}, "sites": [["Y", "4i", 0.2532, 0, 0.7481], ["Y", "8j", 0.2474, 0.3352, 0.748], ["As", "2a", 0, 0, 0], ["As", "4g", 0, 0.3325, 0], ["As", "4h", 0, 0.1666, 0.5], ["P", "2d", 0, 0.5, 0.5]], "relaxed_in": "r²SCAN", "starting_structure": "a calculated one from the Alexandria database"}, "ground_state": {"method": "r²SCAN", "program": "dft", "energy_above_hull_meV_per_atom": 2, "magnetic_order": "none"}, "notes_on_the_results": {"notes": ["The mean ε₁ first rises through zero at 0.46 eV, but with an ε₂ of 3.9 that is too damped to count as a plasmon. With such a loss a zero counts only if its width is under a fifth of its energy, and this one's width is 0.11 eV, which depends on the assumed damping. The lowest zero that is sharp, or has little loss, is the plasmon at 10.85 eV.", "Up to 8 eV, the mean ε₂ of the transitions between bands has a local peak of 13 at 1.6 eV. It is already over 1 at 0.3 eV, the lowest energy that is looked at, so no onset is given. But it falls under 1 higher up. Counting only energies below 5 eV, it stays there longest from 0.47 eV, and that stretch ends at 0.83 eV. A clear window, in which it stays under 1 just above the plasmon, is looked for only where the plasmon lies under 5 eV.", "The absorption of a small sphere of it in water has no strong, clear peak between 0.5 and 5 eV, but rises to 43 μm² per μm³ by 5 eV. The sphere's plasmon needs ε₁ near −3.5 and a small ε₂."]}, "run_times": {"this_property": ["r²SCAN single point with independent-particle optics (12 atoms, 6×6×6 k-mesh, 186 bands, k·p interpolation between the k-points): 54 s on 16 vCPUs (AMD EPYC)."]}}